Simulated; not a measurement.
{"formula": "Zr2Co2Ir", "space_group": "Immm", "property": "magnetic moments under pressure", "method": {"name": "r²SCAN, from cells of slightly less and more volume with the shape and atoms relaxed, at 0 K", "program": "dft", "known_error": "In our tests of r²SCAN on three strongly magnetic metals, the net moment's fall with pressure was within 12% of the measured one in two of them, but three times too small in YFe₂, and in 29 crystals whose d ln m/d ln V was 1 or more, another meta-GGA found no magnetic order in half, and typically differed by a factor of two in the rest."}, "notes": ["The values leave out spin–orbit coupling.", "The remaining notes are on the crystal's structure and ground state.", "r²SCAN puts the magnetic metals Cr, Fe and Co too low in energy beside many of their compounds, so one that has been made can seem unstable, most of all where that element is among its competing phases."], "caution": "The crystal's structure or ground state is in some doubt; see the notes after the results.", "values": {"log_moment_slope_with_log_volume": 8.01, "hydrostatic_bulk_modulus_GPa": 179}, "structure": {"cell": {"a": 4.278, "b": 4.884, "c": 7.536}, "sites": [["Zr", "4i", 0, 0, 0.2913], ["Co", "4g", 0, 0.2732, 0], ["Ir", "2b", 0, 0.5, 0.5]], "relaxed_in": "r²SCAN", "starting_structure": "a calculated one from the Alexandria database"}, "ground_state": {"method": "r²SCAN", "program": "dft", "energy_above_hull_meV_per_atom": 154, "magnetic_order": "antiferromagnetic"}, "notes_on_the_results": {"notes": ["With 2% less and more volume (steps of 0.02 in ln V), and the shape and atoms relaxed, in the same magnetic order, the pressure changes by +3.77 and −3.40 GPa, which is a bulk modulus of 179 GPa. Each 1% of volume changes a by 0.33%, b by 0.21% and c by 0.46%.", "The integral of the spin density's size, which is 0.35 μB per atom, changes by −15.25% when squeezed and by +16.78% when stretched, so d ln m/d ln V is 8.01.", "The remaining notes are on the crystal's structure and ground state.", "DFT often gives a metal weak moments that the real one lacks, so this one's may not be real."]}, "run_times": {"this_property": ["r²SCAN relaxation in a fixed cell, 9 runs (10 atoms, 576 k-points, spin-polarised): from 26 s (1 step) to 2.2 min (3 steps) on 16 vCPUs, summing to 7.6 min."]}}